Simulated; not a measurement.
{"formula": "Tm6BiO12", "space_group": "R-3", "property": "magnetic ground state among collinear orders", "method": {"name": "r²SCAN", "program": "our DFT code", "known_error": "On oxides and halides that come out as metals without a U in our tests, it told rightly whether a magnet has a net moment or is an antiferromagnet in 25 of 44, and gave moments to 32 of 38 that have no magnetic order. Its competing phases and elements may have used any of our builds. Put on one zero, their energies agreed within 0.13 meV per atom in nine of ten, but about one magnetic run in fifty ended in another state."}, "notes": ["The moments are spins alone, and a site's is that within a sphere whose radius is about 0.4 of its atom's shortest bond.", "A label such as O1 counts that element's sites, in the structure's order.", "The values with spin–orbit coupling rest on a further run, with no atom moved and the spins started along c. All the others leave it out. That run, and the one without it on the same k-points, are VASP's in r²SCAN, since our DFT code can't add it with our PAW files that hold 4f electrons in the core. VASP's hold them there too.", "Tm is calculated as trivalent, with its 4f electrons held in the core, so their moment and levels are left out. Its PAW file is pslibrary's, regenerated with an added f projector that was set by agreement with VASP.", "The ground state's values with spin–orbit coupling are our DFT code's without it, plus the changes that VASP finds in r²SCAN, since our DFT code can't add it with our PAW files that hold 4f electrons in the core.", "r²SCAN can give a metal moments that are too large, or that the real one lacks, and can choose the wrong order."], "caution": "Some of these results are doubtful; see the notes after them.", "values": {"magnetic_order_without_4f_moments": "ferromagnetic", "kind_of_order_is_decided_in_this_method": true, "net_moment_without_4f_moments_μB_per_formula_unit": 1.0, "magnetisation_without_4f_moments_T": 0.046, "site_moments_without_4f_moments_μB": {"O1": 0.16}, "spin_polarisation_at_fermi_level_percent_without_4f_moments": -100, "whole_band_gap_of_the_insulating_spin_eV": 2.9, "with_spin_orbit": {"sizes_of_spin_moments_without_4f_moments_μB": {"O": {"from": 0.01, "to": 0.16}}, "net_spin_moment_without_4f_moments_μB_per_formula_unit": 0.99}, "without_it_on_the_same_k_points": {"sizes_of_spin_moments_without_4f_moments_μB": {"O": {"from": 0.01, "to": 0.16}}, "net_spin_moment_without_4f_moments_μB_per_formula_unit": 1.0}, "list_of_orders": [{"order": "parallel spins", "energy_meV_per_magnetic_atom": 0}, {"order": "no moments", "energy_meV_per_magnetic_atom": 13.4}]}, "structure": {"cell": {"a": 9.748, "c": 9.153}, "sites": [["Tm", "18f", 0.0447, 0.2565, 0.6475], ["Bi", "3a", 0, 0, 0], ["O", "18f", 0.0343, 0.2198, 0.3981], ["O", "18f", 0.0402, 0.2042, 0.8875]], "relaxed_in": "r²SCAN", "starting_structure": "a calculated one from the Alexandria database"}, "ground_state": {"method": "r²SCAN", "program": "our DFT code", "energy_above_hull_meV_per_atom": 15}, "notes_on_the_results": {"notes": ["By their coarse meshes of k-points, the list's energies can be several meV off.", "The polarisation is averaged over about 0.1 eV, and is negative since it favours the minority spin.", "This is the lowest state found from seven collinear starts. The list's distances and energies, per magnetic atom, are from rougher runs with fewer k-points, on the structure relaxed from parallel spins. With the full k-points, and relaxed only where that promised a gain, the best other state lies 13.3 meV per magnetic atom higher. The atoms that count as magnetic here are half of the O.", "The ground state's Fermi level lies about 0.1 eV below a gap of about 2.5 eV, with 1 hole between them for every 19 atoms. It is a half-metal, with its gap in the majority spin. The crystal's carriers and moments are those of holes in its anions' p bands. A functional without exact exchange spreads such holes too far, and so can a hybrid on the same symmetric structure. A real crystal would probably trap them, on single anions or in bonds between two, and not be a magnetic metal."]}}